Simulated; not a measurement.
{"formula": "NaTlIn2Br4", "space_group": "P2/m", "property": "orbital make-up of the electronic states", "method": {"name": "r²SCAN+rVV10, with Löwdin's projections of the states", "program": "our DFT code", "known_error": "In our tests on 61 crystals, our DFT code and VASP agreed within 0.05 eV on a centre and 1 point on a share nine times in ten, but another choice of orbitals often changes a share by 10 to 60% of itself, and typically moves a centre by 0.1 eV, or by 0.3 for an early metal's d and 0.7 for a metal's p."}, "notes": ["Our DFT code projects the states on free atoms' orbitals, made orthogonal by Löwdin's method, and our own script averages over energy, so counts and shares are approximate.", "A shell's centre is the mean energy of the middle 80% of its filled states, over all its element's atoms, and its marks are the means around their 10% and 90% points. Its count includes its share of the bonds, so a formally empty shell has one too.", "Energies are from the valence-band top, and states are counted down to −17 eV. A shell may have gaps between its marks, so its centre is a mean and needn't be a level. Weight in a distant band can pull a mark far out, and the centre too.", "The shares of the highest filled and the lowest empty state are means over any states that are degenerate with them. Those within 0.3 eV can differ, since a flatter band nearby can outweigh that state.", "The rest of the states lies in shells that aren't named, such as most elements' outer s, or in no orbital, as between the atoms. Most metals' empty p shells aren't projected on, so their neighbours' counts and shares take in part of that weight.", "These states are calculated without spin–orbit coupling, which would split Br 4p, In 5p and Tl 6p.", "The remaining notes are on the crystal's structure and ground state.", "Without spin–orbit coupling, the gap in r²SCAN+rVV10 of a halide of Tl or Pb is typically about 10% too narrow.", "With spin–orbit coupling a gap in r²SCAN+rVV10 is usually too narrow, so it needn't be nearer the real one than the gap without."], "structure": {"cell": {"a": 7.903, "b": 4.468, "c": 7.944, "beta": 108.52}, "sites": [["Na", "1a", 0, 0, 0], ["Tl", "1e", 0.5, 0.5, 0], ["In", "1f", 0, 0.5, 0.5], ["In", "1g", 0.5, 0, 0.5], ["Br", "2m", 0.2347, 0, 0.7614], ["Br", "2n", 0.2268, 0.5, 0.2287]], "relaxed_in": "r²SCAN+rVV10", "starting_structure": "a calculated one from the Alexandria database"}, "values": {"filled_shells": {"Tl 6s": {"electrons_per_atom": 1.9, "centre_eV": -4.7, "lower_mark_eV": -6.1, "upper_mark_eV": -1.6}, "Tl 6p": {"electrons_per_atom": 0.9, "centre_eV": null, "lower_mark_eV": null, "upper_mark_eV": -1.6}, "In 5s": {"electrons_per_atom": 1.9, "centre_eV": -3.29, "lower_mark_eV": -5.2, "upper_mark_eV": -0.7}, "In 5p": {"electrons_per_atom": 0.8, "centre_eV": null, "lower_mark_eV": null, "upper_mark_eV": -2.7}, "Br 4p": {"electrons_per_atom": 5.4, "centre_eV": -3.19, "lower_mark_eV": -4.7, "upper_mark_eV": -1.8}}, "shares_within_0.3_eV_of_the_valence_band_top_percent": {"Br 4p": 48, "In 5s": 34, "Tl 6s": 13, "Tl 6p": 2, "In 5p": 1, "the rest": 1}, "shares_within_0.3_eV_of_the_conduction_band_bottom_percent": {"In 5p": 57, "Tl 6p": 22, "Br 4p": 8, "In 5s": 1, "the rest": 13}, "shares_of_the_highest_filled_state_percent": {"Br 4p": 51, "In 5s": 33, "Tl 6s": 15, "the rest": 1}, "shares_of_the_lowest_empty_state_percent": {"In 5p": 64, "Tl 6p": 15, "Br 4p": 9, "the rest": 12}}, "ground_state": {"method": "r²SCAN+rVV10", "program": "our DFT code", "energy_above_hull_meV_per_atom": 67, "magnetic_order": "none"}, "notes_on_the_results": {"notes": ["Part of Tl 6p lies far down, among the s bands, which pull its lower mark down to −15.4 eV, and can pull its centre too, which comes out at −5.29 eV, so neither is given as a value.", "Part of In 5p lies far down, among the s bands, which pull its lower mark down to −15.4 eV, and can pull its centre too, which comes out at −5.07 eV, so neither is given as a value."]}, "run_times": {"this_property": ["Our DFT code, r²SCAN+rVV10 single point with density of states (8 atoms, 96 k-points, 832-point k-mesh for the density of states): 41 s on 16 vCPUs (Intel Xeon)."]}}